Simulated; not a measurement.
{"formula": "Sr2AuGa7", "space_group": "P4mm", "property": "surface energy and work function", "of": {"face": "(0 0 1)", "terminations": ["half a plane of Sr, with Ga at 1.25 Å, 2 Ga at 2.74 Å and Au at 4.20 Å beneath it as cut", "half a plane of Sr, with Ga at 1.29 Å beneath it as cut"]}, "method": {"name": "r²SCAN on a slab", "program": "dft", "known_error": "In our r²SCAN tests, work functions were 0.2 eV too low on average and up to 0.7 (37 faces of 16 crystals), and five elements' mean surface energies within 21% of measurement; compounds' are untested."}, "notes": ["The surface stress is rough: in our test on one face of a metal, it went from 0.8 to 1.9 N/m with the mesh and the thickness.", "The cut leaves half of one plane on each side, and a face that ends in a whole plane can have very different values.", "The cut breaks 42.0 Sr–Ga (3.33 to 3.51 Å) and 5.3 Ga–Ga (2.53 Å) bonds per nm², for the two new faces together.", "The slab's two sides differ, so its energy and stress are their means, and any pair of numbers is in the order of the terminations.", "The slab is bare and stoichiometric. A learned potential (PET-OMat) chose its cut and starting positions, from which r²SCAN relaxed it, with its middle held. A reconstruction may have been missed, and no other thickness was tried.", "The values leave out spin–orbit coupling."], "structure": {"cell": {"a": 4.364, "c": 11.019}, "sites": [["Sr", "1a", 0, 0, 0], ["Sr", "1b", 0.5, 0.5, 0.5017], ["Au", "1a", 0, 0, 0.3814], ["Ga", "1a", 0, 0, 0.6148], ["Ga", "1b", 0.5, 0.5, 0.113], ["Ga", "1b", 0.5, 0.5, 0.8831], ["Ga", "2c", 0.5, 0, 0.2485], ["Ga", "2c", 0.5, 0, 0.7507]], "relaxed_in": "r²SCAN", "starting_structure": "a guess, made by putting other elements into another crystal's structure, and relaxing or resizing it with learned potentials", "slab": {"atoms": 20, "thickness_A": 11.0, "surface_cell": {"a": 6.17, "b": 6.17, "gamma": 90.0}}}, "values": {"mean_surface_energy_J_per_m2": 1.03, "work_function_eV": [2.22, 2.45], "mean_tensile_surface_stress_averaged_over_directions_N_per_m": 0.4, "outer_atoms_move_out_from_slab_middle_A": [{"Sr": -0.33}, {"Sr": -0.28}]}, "ground_state": {"method": "r²SCAN", "program": "dft", "energy_above_hull_meV_per_atom": 1, "magnetic_order": "none"}, "notes_on_the_results": {"notes": ["Another cut of this face gives 1.01 J/m², as the mean of its two sides."]}, "run_times": {"this_property": ["The learned potential PET-OMat, first guess at the structure, which DFT may not use (10 atoms): 8 s on 4 vCPUs (AMD EPYC).", "The learned potential PET-OMat, screening and relaxations of candidate slabs, 3 runs (at most 112 atoms): from 30 s (1 face) to 4.0 min (12 faces) on 16 vCPUs, summing to 5.0 min.", "r²SCAN relaxation in a fixed cell, 4 runs (cell with vacuum): from 14 s (10 atoms, 81 k-points, 5 steps) to 91 s (40 atoms, 18 k-points, 4 steps) on 16 vCPUs (Intel Xeon), summing to 3.7 min.", "r²SCAN single point, 7 runs: from 28 s (10 atoms, 1,014 k-points) to 2.4 min (10 atoms, 1,125 k-points) on 16 vCPUs (Intel Xeon), summing to 7.5 min.", "r²SCAN single point (10 atoms, 169 k-points, cell with vacuum): 39 s on 4 vCPUs (Intel Xeon).", "Together these used 4.4 vCPU-hours.", "These runs were for 4 cuts of its faces together."]}}